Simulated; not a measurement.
{"film": "Rh", "face": "Rh(211)", "precursor": "Rh(CH2CHCH2)(CO)2", "co_reactants": ["O3", "H2"], "about": "A calculated cycle of thermal atomic layer deposition (ALD), in growth on one face of the film itself, so it says nothing of nucleation on another material. Its values are calculated, and use a measurement only where they say so. The precursor and the process may never have been tried, and volatility wasn't calculated. * marks an adsorbed species, (g) a gas and (s) a solid. Formulas show which atoms are joined, and no multiple bonds.", "caveat": "In rev-vdW-DF2's tests of this slab with Cl, CO and an adatom, a finer k-mesh than the energies' moved an energy of adsorption by up to 0.02 eV (1.3%), a wider cell (where the site was the same) by 0.006 eV (0.4%), and more held layers by 0.03 eV (1.7%), where the percentages are of those energies' mean size. The clean slab has no moment in rev-vdW-DF2, but r²SCAN+rVV10 has a magnetic state that is 2 meV an atom lower, which isn't used.", "series": ["Thermal ALD on Rh(211) with O3 and then H2, in which the metal's precursor changes", "Thermal ALD on Rh(211) from Rh(CH2CHCH2)(CO)2, in which the co-reactant changes", "Thermal ALD from Rh(CH2CHCH2)(CO)2 and O3 and then H2, in which the film or its face changes"], "conditions": "Rh(CH2CHCH2)(CO)2 at 10 Pa for 2 s, then O3 at 100 Pa for 10 s, then H2 at 100 Pa for 10 s, each followed by 5 s in vacuum.", "method": {"slab": "The slab was cut from the crystal at rev-vdW-DF2's lattice (a = 3.811 Å), and is 8.4 Å thick, with its lowest 50% of atoms held. It has (111) terraces three atoms wide, between (100) steps.", "dft": "Plane-wave PAW DFT in our DFT code. Each adsorbed fragment and each step was calculated alone on a slab about 11 to 14 Å wide. Learned potentials proposed poses and paths, and rev-vdW-DF2 gave the structures and the adsorbates' harmonic vibrations. r²SCAN+rVV10, optB88-vdW and RPBE are single points on those. optB88-vdW is close kin to rev-vdW-DF2, so their agreement shows little. RPBE has no dispersion, and can leave a molecule unbound on those structures, which acts as a false barrier to its landing, so its kinetics means little for bulky precursors.", "network": "The steps were listed by rule: the loss of each ligand, the scissions of small fragments, chosen transfers of H and of ligands, and the ways to volatile products. A step outside that list may be faster. A metal complex or silane that any of our cycles doses is taken only in the pose in which it lands, even where a step makes it on the face. Some have a form that is lower by 0.2 to about 2 eV, so such a step can be far too slow. A larger ligand breaks down only by the one or two routes that a rough search with the learned potential PET-MAD found easiest, and takes H in one order. That choice matters: for one Ru precursor, adding other cycles' carbon fragments cut the growth 7 to 600 times, and the precursor's own deposition thousands of times.", "rates": "Harmonic transition-state theory, on the adsorbates' own modes less a saddle's lowest, with those under 50 cm⁻¹ raised to that, and ideal gases with their full entropy. There's no tunnelling, and equivalent paths count once. Diffusion and a molecule's landing in its adsorbed state are assumed to have no barrier. An atom joins or leaves a solid, with no barrier, as a bare adatom. On a flat face a lone one usually lies well above the solid, so the last ligand may leave more easily at a real step or island. A metal atom can also do so with one of the face's O, as at a kink, and in a further run with one halogen. Either can give etching, which may or may not be real. Where DFT's layers of a compound film's own elements, or of Al or Zn, gather into islands, atoms also pass straight between those and the solids, which can speed etching as well as growth, though a step's values are a lone adatom's. Other atoms first have to leave theirs.", "simulation": "Our own mean-field rate equations, with 15 sites a nm² and nothing fitted to measurements, ran from the clean face for up to 100 cycles. Residues can go on building up for thousands, so even a growth that isn't marked as still changing may later fall, or stop. By-products never return, one with a metal, Si or B but no C or H leaves no faster than its vapour pressure in that functional allows (where it isn't also a reactant, and the calculated solids and 100 Pa of O2 can make it up; RPBE's is often many powers of ten above the others', and can give false etching), and the face keeps its structure. In a cycle, residues stay on top and block the face, and a solid that their chemical potentials favour is only noted. The precursor was also run by itself, on the steps that all its cycles on this face share, and once more with its metal's carbides, nitrides, oxides and phosphides free to grow and one atomic layer of the film within reach. Any carbon of its own can also become graphite, with no barrier, in a third such run, and in no other. In those three its own O, and its N except on a nitride, are crowded as its other fragments are. No other solid has a surface of its own, so the model can miss the growth of an oxide that ends a real window. The cycles ended sooner only where they repeated exactly, or were very slow to integrate. Any others are marked as still changing if their deposit varied by over 5% plus 0.005 atoms a nm² in the last 30, unless they swing. A swing's mean can depend on the time steps. Bare foreign adatoms that are under 1e-20 a site name no solid, unless the face also holds islands of them, or bare carbon chains.", "crowding": "A fragment's binding weakens as in DFT's layers of it, or of one with the same two or more atoms other than H, and steeply beyond the densest, which a small cell can make too sharp for a large ligand. Any other, and NH3, is raised by the layer's spreading pressure times its van der Waals footprint, and if it's volatile by at most its binding. Any attraction in DFT's layers is left out, unless single atoms gather into islands. A gas with a calculated vapour pressure counts as volatile above 1e-4 Pa, a sharp switch that can itself start or stop the growth. Only this cycle's own layers lend their curves, so another cycle on this face may crowd the same fragment differently. A molecule that may lie on top of the layer takes almost no room, so one that evaporates slowly can pile up past a layer. A metal complex's saddle is raised as its reactants are, and any other by the mean of its two sides. There are no hydrogen bonds between unlike species, so NH3 and H2O are hindered too much. In 5678 of our rev-vdW-DF2 calculations of a fragment or a saddle in a layer of another, made after this rule was chosen, the mean rise was 0.52 eV, and 0.80 eV by this rule, whose mean error was 0.50 eV (77% of the rises' mean size). 40% of those layers were of O, CO, Cl or F, and 75% on pure metals. A full layer can jam, since a step's products need their whole size in it, which can give a false lack of growth. Growth can be very sensitive to those sizes: making one residue 7% smaller cut one cycle's a hundredfold, and giving fragments that differ only in H their own sizes, in place of one, moved some onsets by over 200 K, in several functionals alike. The model also assumes that H crowds only H, that bare metal atoms crowd only each other, that a co-reactant's own O, N, halogen, Si, B, Al or Zn species crowd only each other (but for O beside a halide or oxide precursor), and that all the rest crowd each other. In DFT's layers those groups do crowd each other. The assumption stands in for a real layer's defects and for reactions on top of it, so the groups' amounts can add up to more than a real face holds. One further run has a single group. Where a layer was calculated in two cells, and its lone fragment binds more strongly in the wider one than in the narrower, that gain is left out, as is any smaller repulsion."}, "checks_against_measurements": ["This model missed our pass mark against published processes (70% of each outcome right, and temperatures within 50 K, better than guessing their median and 75% in order). So did an earlier version, whose cases guided its changes. It ran at its own doses, on flat faces, and is fitted to no case, but wasn't built blind to any. Growth counted, self-limited or not, at any temperature that the paper tried, unless one foreign solid stayed favoured. The figures are rev-vdW-DF2's. Its new cases are too few for a pass. Of 6 processes that grew the metal, it grew it in 3, but all of those are just old cases with one more dose. In 6 that grew an oxide or a nitride, it grew no metal, but nothing else either. For 7 precursors, its temperatures of decomposition were a mean 219 K from the published ones (42% of the absolute temperature; +162 K with its sign), or 120 K (23%; +40 K) if their carbon can become graphite, against 85 K for guessing their median. Many of the published ones are only upper bounds, and one is disputed. On the old cases, which are no test of the changes, it grew the metal in 19 of the 24 that did (RPBE in 4, and rev-vdW-DF2 in 2 if every adsorbate crowds every other), and wrongly in 3 of the 11 that didn't. It was off by 78 K (16%; +58 K) in 18 lowest reported temperatures of growth, against 47 K for guessing, and by 267 K (50%; +255 K) in 8 of decomposition, or 126 K (24%; +37 K) with graphite, against 86 K. Temperatures outside 50 to 650 °C count as those ends, and without graphite 9 of the 15 precursors didn't decompose below 650 °C. Most of the processes that grew the metal burn the ligands of Ru, Rh or Ir, and none confirms the model's growth from a chloride, or of a silicide or an aluminide.", "Against the tabulated enthalpies of 26 whole reactions of 12 precursors (halides, carbonyls and RuO₄), for each molecule of precursor, the mean absolute error was 1.57 eV (47% of the mean size) in rev-vdW-DF2, 1.59 (47%) in r²SCAN+rVV10, 1.94 (57%) in optB88-vdW and 1.76 (52%) in RPBE. Every one was too far uphill in every method, so the methods' spread doesn't show this error. VASP repeated three of them in all but RPBE, and was a further 0.05 to 0.36 eV uphill (2% to 13% of the error). In rev-vdW-DF2, 93 differences between them of over 0.3 eV (5.1 on average) were 15% off, and 95% had the right sign. So rev-vdW-DF2 missed our pass mark (0.5 eV and 15%). For 3 that burn two precursors' ligands, the mean absolute error was 5.53 eV (8.9% of the mean size) in rev-vdW-DF2, 4.46 (7.1%) in r²SCAN+rVV10, 5.67 (9.1%) in optB88-vdW and 4.88 (7.8%) in RPBE. So rev-vdW-DF2 missed our pass mark (the same).", "Against 15 barriers of small molecules on Ru, Rh, Ir and NiAl, derived from measurements (three are those of functionals that match molecular beams, one of them RPBE), the mean absolute error was 0.41 eV (46% of the mean size) in rev-vdW-DF2, 0.50 (55%) in r²SCAN+rVV10, 0.35 (39%) in optB88-vdW and 0.16 (18%) in RPBE. On average rev-vdW-DF2 put the 7 from the gas 0.56 eV (77%) too low, the 5 splittings on the surface 0.29 eV (31%) too low and the 3 recombinations 0.28 eV (22%) too high. In rev-vdW-DF2, 29 differences between them of over 0.2 eV (0.87 on average) were 58% off, and 86% had the right sign. So rev-vdW-DF2 missed our pass mark (0.2 eV and 25%, with differences under 50% off and 85% right in sign). RPBE met it. Trends between faces are barely tested. No measured case had a halogen, a precursor or a large ligand, or was on Mo or a silicide.", "Against 9 binding energies of H, O and small molecules on Ru, Rh and Ir, derived from measurements, the mean absolute error was 0.33 eV (29% of the mean size) in rev-vdW-DF2, 0.49 (43%) in r²SCAN+rVV10, 0.33 (29%) in optB88-vdW and 0.29 (25%) in RPBE. In rev-vdW-DF2, all of them were too strong. RPBE's error is mostly that of NH₃ and two alkanes, which it binds too weakly or not at all. In rev-vdW-DF2, 7 differences between them of over 0.2 eV (0.61 on average) were 25% off, and 100% had the right sign. So rev-vdW-DF2 missed our pass mark (0.2 eV and 25%, with differences under 50% off and 85% right in sign). Trends between faces are barely tested. No measured case had a halogen, a precursor or a large ligand, or was on Mo or a compound."], "this_network": {"fragments": 60, "steps": {"with a saddle": 118, "with no saddle on their lowest proposed path": 4}, "layers": 11}, "how_steps_are_given": "Each functional's list is the reaction energy and the barrier (electronic, in eV), and log10 of the rate constant per second at 200, 300 and 400 °C. All are for the bare face, and count from reactants that lie apart, so crowding changes them. A rate is the constant times each reactant's coverage, and a landing's is for one site at its dose's pressure. The bonds and the prefactor are rev-vdW-DF2's, and the prefactor goes with the electronic barrier at 300 °C. The lists of fastest steps rank only scissions, chosen transfers and desorption, and not additions or most other reverse steps, which may be faster.", "cycle": {"simulation": "rev-vdW-DF2's at 225 °C", "outcome": "self-limited growth", "its last cycle's balance for each Rh atom, to two figures, without traces but with side reactions, which an endless supply of gas can make huge": "Rh(CH2CHCH2)(CO)2(g) + 4600 O3(g) + H2(g) → Rh(s) + 0.43 CH3CHCH2(g) + 1.7 CO2(g) + 2 CO(g) + 6900 O2(g) + 2.3 H2O(g)", "route": "One closed route along that cycle's net flows, for one unit of Rh. Others run beside it, so its net reaction needn't be the balance. On balance this route takes up no H2.", "net": {"reaction": "Rh(CH2CHCH2)(CO)2(g) + 17/2 O3(g) → Rh(s) + 3 CO2(g) + 2 CO(g) + 17/2 O2(g) + 5/2 H2O(g)", "electronic energy, and free energy at 200, 300 and 400 °C with each gas at 1 bar, in eV": {"rev-vdW-DF2": [-27.99, -32.24, -33.14, -34.02], "r²SCAN+rVV10": [-31.95, -36.2, -37.1, -37.98], "optB88-vdW": [-28.43, -32.67, -33.58, -34.46], "RPBE": [-28.87, -33.12, -34.02, -34.9]}, "agreement": "The functionals agree on the sign at 300 °C, where they differ by up to 3.96 eV, or 11% of its mean size.", "by_other_methods": {"about": "Enthalpy at 298 K, partly from measurement. The gases and the solid's free atoms are in each method, in Gaussians, with rev-vdW-DF2's vibrations. The atoms condense by their elements' measured enthalpies of sublimation (CRC Handbook, 2000), and a compound forms from its elements in rev-vdW-DF2. It has no spin–orbit coupling, whose lowering of a heavy atom would put deposition further downhill. No rate or simulation uses it. Against the tabulated enthalpies of 12 reductions of gaseous halides and oxides by H₂, the mean absolute error was 0.46 eV (20% of the mean size) in ωB97M-V, 0.55 (23%) in ωB97M(2) and 0.35 (15%) in CCSD(T). So ωB97M-V missed our pass mark (0.5 eV and 15%). On the 26 reactions by which the slabs' methods were checked, the mean absolute error was 0.72 eV (21% of the mean size) in ωB97M-V, 0.85 (25%) in ωB97M(2) and 0.32 (9.4%) in CCSD(T). On the 3 that burn ligands, the mean absolute error was 1.68 eV (2.7% of the mean size) in ωB97M-V, 1.68 (2.7%) in ωB97M(2) and 0.32 (2.1%) in CCSD(T) (on the 1 that gave a value). No scored case had Rh or Ir.", "enthalpy_at_25_°C_eV": {"CCSD(T)": -31.94, "ωB97M-V": -34.83, "ωB97M(2)": -33.93}}}, "doses": [{"dose": "Rh(CH2CHCH2)(CO)2", "sum": "Rh(CH2CHCH2)(CO)2(g) → Rh(s) + CCHC* + 2 CO(g) + 2 H2(g)", "steps": [{"step": "Rh(CH2CHCH2)(CO)2(g) → Rh(CH2CHCH2)(CO)2*", "rev-vdW-DF2": [-4.3, 0.0, 3.8, 3.7, 3.7], "r²SCAN+rVV10": [-4.9, 0.0, 3.8, 3.7, 3.7], "optB88-vdW": [-4.17, 0.0, 3.8, 3.7, 3.7], "RPBE": [-2.3, 0.0, 3.8, 3.7, 3.7]}, {"step": "Rh(CH2CHCH2)(CO)2* → Rh(CH2CHCH2)(CO)* + CO*", "rev-vdW-DF2": [-0.39, 0.11, 12.1, 12.2, 12.4], "r²SCAN+rVV10": [-0.43, 0.13, 11.8, 12.1, 12.2], "optB88-vdW": [-0.39, 0.06, 12.5, 12.6, 12.7], "RPBE": [-0.48, 0.05, 12.7, 12.8, 12.9], "bonds_at_the_saddle": "Rh–C 2.36 Å", "log10_prefactor": 13.2}, {"step": "Rh(CH2CHCH2)(CO)* → Rh(CH2CHCH2)* + CO*", "rev-vdW-DF2": [-0.05, 0.39, 8.5, 9.2, 9.7], "r²SCAN+rVV10": [-0.01, 0.4, 8.5, 9.2, 9.7], "optB88-vdW": [-0.04, 0.41, 8.3, 9.1, 9.6], "RPBE": [-0.11, 0.48, 7.6, 8.5, 9.1], "bonds_at_the_saddle": "Rh–C 2.44 Å", "log10_prefactor": 12.7}, {"step": "Rh(CH2CHCH2)* → Rh* + CH2CHCH2*", "note": "Its lowest proposed path had no saddle. Any further barrier is the height of a pose on that path over the lowest one.", "rev-vdW-DF2": [-0.13, 0.05, 12.5, 12.7, 12.9], "r²SCAN+rVV10": [-0.11, 0.08, 12.2, 12.5, 12.7], "optB88-vdW": [-0.18, 0.0, 13.0, 13.1, 13.1], "RPBE": [-0.23, 0.0, 13.0, 13.1, 13.1], "log10_prefactor": 13.1}, {"step": "CH2CHCH2* → CH2CHCH* + H*", "rev-vdW-DF2": [0.26, 0.68, 6.4, 7.4, 8.2], "r²SCAN+rVV10": [0.17, 0.68, 6.4, 7.4, 8.1], "optB88-vdW": [0.36, 0.76, 5.6, 6.7, 7.6], "RPBE": [0.57, 0.85, 4.6, 5.9, 6.9], "bonds_at_the_saddle": "C–H 1.64 Å", "log10_prefactor": 13.4}, {"step": "CH2CHCH* → CHCHCH* + H*", "rev-vdW-DF2": [-0.28, 0.45, 9.7, 10.3, 10.7], "r²SCAN+rVV10": [-0.38, 0.4, 10.2, 10.7, 11.0], "optB88-vdW": [-0.21, 0.57, 8.3, 9.2, 9.7], "RPBE": [-0.09, 0.66, 7.4, 8.4, 9.1], "bonds_at_the_saddle": "C–H 1.45 Å", "log10_prefactor": 14.2}, {"step": "CHCHCH* → CHCHC* + H*", "rev-vdW-DF2": [-0.53, 0.21, 12.0, 12.2, 12.4], "r²SCAN+rVV10": [-0.59, 0.19, 12.2, 12.4, 12.5], "optB88-vdW": [-0.47, 0.29, 11.1, 11.5, 11.7], "RPBE": [-0.58, 0.17, 12.5, 12.6, 12.7], "bonds_at_the_saddle": "C–H 1.43 Å", "log10_prefactor": 14.1}, {"step": "CHCHC* → CCHC* + H*", "rev-vdW-DF2": [0.36, 0.97, 4.5, 6.1, 7.2], "r²SCAN+rVV10": [0.32, 0.97, 4.5, 6.1, 7.2], "optB88-vdW": [0.46, 1.09, 3.3, 5.1, 6.4], "RPBE": [0.5, 1.13, 2.9, 4.8, 6.1], "bonds_at_the_saddle": "C–H 1.56 Å", "log10_prefactor": 14.7}, {"step": "CO* → CO(g)", "times": "2", "rev-vdW-DF2": [2.17, 2.17, -6.7, -2.8, -0.1], "r²SCAN+rVV10": [2.37, 2.37, -8.8, -4.5, -1.6], "optB88-vdW": [2.11, 2.11, -6.1, -2.3, 0.3], "RPBE": [1.76, 1.76, -2.3, 0.9, 3.0], "log10_prefactor": 16.3}, {"step": "2 H* → H2*, with no saddle by assumption", "times": "2", "note": "Many starts of H2* fell apart as they relaxed on the learned potential PET-MAD, so the simulation lets it split and rejoin with no saddle, beside any path that has one. DFT didn't test that.", "reaction_energy_eV": {"rev-vdW-DF2": 0.54, "r²SCAN+rVV10": 0.6, "optB88-vdW": 0.52, "RPBE": 0.48}}, {"step": "H2* → H2(g)", "times": "2", "rev-vdW-DF2": [0.59, 0.59, 8.3, 9.3, 10.0], "r²SCAN+rVV10": [0.75, 0.75, 6.5, 7.8, 8.7], "optB88-vdW": [0.52, 0.52, 9.0, 9.8, 10.4], "RPBE": [0.38, 0.38, 10.5, 11.1, 11.5], "log10_prefactor": 14.4}, {"step": "Rh* → Rh(s)", "reaction_energy_eV": {"rev-vdW-DF2": -0.4, "r²SCAN+rVV10": -0.39, "optB88-vdW": -0.38, "RPBE": -0.34}}]}, {"dose": "O3", "sum": "17/2 O3(g) + CCHC* → 3 CO2(g) + 17/2 O2(g) + 1/2 H2O(g) + 2 O*", "steps": [{"step": "O3(g) → O3*", "times": "17/2", "rev-vdW-DF2": [-3.05, 0.0, 5.1, 5.0, 5.0], "r²SCAN+rVV10": [-3.37, 0.0, 5.1, 5.0, 5.0], "optB88-vdW": [-3.12, 0.0, 5.1, 5.0, 5.0], "RPBE": [-2.37, 0.0, 5.1, 5.0, 5.0]}, {"step": "CCHC* → CHC* + C*", "rev-vdW-DF2": [-0.89, 1.06, 2.3, 4.2, 5.6], "r²SCAN+rVV10": [-1.07, 1.0, 3.0, 4.8, 6.0], "optB88-vdW": [-0.8, 1.21, 0.8, 2.9, 4.5], "RPBE": [-0.83, 1.16, 1.3, 3.4, 4.9], "bonds_at_the_saddle": "C–C 1.80 Å", "log10_prefactor": 13.6}, {"step": "O3* → O2* + O*, with no saddle by assumption", "times": "17/2", "note": "Many starts of O3* fell apart as they relaxed on the learned potential PET-MAD, so the simulation lets it split and rejoin with no saddle, beside any path that has one. DFT didn't test that.", "reaction_energy_eV": {"rev-vdW-DF2": -2.81, "r²SCAN+rVV10": -2.96, "optB88-vdW": -2.83, "RPBE": -2.73}}, {"step": "CHC* + O* → CHCO*", "rev-vdW-DF2": [0.33, 1.75, -5.6, -2.4, -0.1], "r²SCAN+rVV10": [0.32, 1.8, -6.2, -2.8, -0.5], "optB88-vdW": [0.32, 1.77, -5.8, -2.5, -0.2], "RPBE": [0.39, 1.92, -7.5, -3.9, -1.4], "bonds_at_the_saddle": "C–O 1.99 Å", "log10_prefactor": 13.0}, {"step": "CHCO* → CO* + CH*", "rev-vdW-DF2": [-0.8, 0.64, 7.1, 8.3, 9.1], "r²SCAN+rVV10": [-0.82, 0.8, 5.5, 6.9, 8.0], "optB88-vdW": [-0.8, 0.64, 7.1, 8.3, 9.1], "RPBE": [-1.05, 0.3, 10.8, 11.3, 11.7], "bonds_at_the_saddle": "C–C 1.64 Å", "log10_prefactor": 13.9}, {"step": "O2* → O2(g)", "times": "17/2", "rev-vdW-DF2": [2.22, 2.22, -6.6, -2.6, 0.2], "r²SCAN+rVV10": [2.15, 2.15, -5.9, -2.0, 0.7], "optB88-vdW": [2.24, 2.24, -6.9, -2.8, 0.0], "RPBE": [1.64, 1.64, -0.4, 2.5, 4.5], "log10_prefactor": 16.9}, {"step": "CH* + O* → HCO*", "rev-vdW-DF2": [0.38, 1.07, 1.2, 3.2, 4.6], "r²SCAN+rVV10": [0.35, 1.11, 0.8, 2.8, 4.3], "optB88-vdW": [0.37, 1.05, 1.4, 3.3, 4.7], "RPBE": [0.5, 1.2, -0.2, 2.0, 3.6], "bonds_at_the_saddle": "C–O 1.87 Å", "log10_prefactor": 12.6}, {"step": "HCO* → CO* + H*", "rev-vdW-DF2": [-0.99, 0.09, 13.0, 13.1, 13.1], "r²SCAN+rVV10": [-0.93, 0.09, 13.0, 13.1, 13.1], "optB88-vdW": [-1.05, 0.11, 12.9, 13.0, 13.1], "RPBE": [-1.36, 0.05, 13.0, 13.1, 13.1], "bonds_at_the_saddle": "C–H 1.42 Å", "log10_prefactor": 13.9}, {"step": "C* + O* → CO*", "rev-vdW-DF2": [-0.45, 1.25, -0.7, 1.6, 3.3], "r²SCAN+rVV10": [-0.34, 1.33, -1.5, 1.0, 2.7], "optB88-vdW": [-0.59, 1.19, 0.0, 2.2, 3.7], "RPBE": [-0.75, 1.32, -1.4, 1.0, 2.8], "bonds_at_the_saddle": "C–O 2.04 Å", "log10_prefactor": 12.7}, {"step": "CO* + O* → CO2*", "times": "3", "rev-vdW-DF2": [0.62, 1.23, -1.0, 1.3, 2.9], "r²SCAN+rVV10": [0.47, 1.14, -0.1, 2.0, 3.5], "optB88-vdW": [0.7, 1.29, -1.7, 0.7, 2.4], "RPBE": [1.05, 1.63, -5.2, -2.2, -0.1], "bonds_at_the_saddle": "C–O 1.89 Å", "log10_prefactor": 12.1}, {"step": "CO2* → CO2(g)", "times": "3", "rev-vdW-DF2": [0.69, 0.69, 9.2, 10.5, 11.4], "r²SCAN+rVV10": [1.05, 1.05, 5.5, 7.4, 8.7], "optB88-vdW": [0.61, 0.61, 10.0, 11.2, 11.9], "RPBE": [-0.37, 0.0, 13.0, 13.1, 13.1], "log10_prefactor": 16.6}, {"step": "H* + O* → OH*", "times": "1/2", "rev-vdW-DF2": [-0.11, 0.82, 5.0, 6.4, 7.4], "r²SCAN+rVV10": [-0.13, 0.86, 4.5, 6.1, 7.1], "optB88-vdW": [-0.13, 0.88, 4.3, 5.9, 7.0], "RPBE": [-0.14, 0.95, 3.6, 5.3, 6.5], "bonds_at_the_saddle": "O–H 1.46 Å", "log10_prefactor": 13.6}, {"step": "OH* + H* → H2O*", "times": "1/2", "rev-vdW-DF2": [0.49, 1.13, 2.1, 4.1, 5.5], "r²SCAN+rVV10": [0.58, 1.23, 1.0, 3.2, 4.7], "optB88-vdW": [0.49, 1.18, 1.5, 3.6, 5.1], "RPBE": [0.4, 1.26, 0.7, 2.9, 4.5], "bonds_at_the_saddle": "O–H 1.38 Å", "log10_prefactor": 14.0}, {"step": "H2O* → H2O(g)", "times": "1/2", "rev-vdW-DF2": [0.65, 0.65, 8.3, 9.4, 10.0], "r²SCAN+rVV10": [0.8, 0.8, 6.8, 8.1, 8.9], "optB88-vdW": [0.65, 0.65, 8.3, 9.3, 10.0], "RPBE": [0.23, 0.23, 12.8, 13.0, 13.1], "log10_prefactor": 15.1}]}, {"dose": "H2", "sum": "2 H2(g) + 2 O* → 2 H2O(g)", "steps": [{"step": "H2(g) → H2*", "times": "2", "rev-vdW-DF2": [-0.59, 0.0, 5.8, 5.7, 5.7], "r²SCAN+rVV10": [-0.75, 0.0, 5.8, 5.7, 5.7], "optB88-vdW": [-0.52, 0.0, 5.8, 5.7, 5.7], "RPBE": [-0.38, 0.0, 5.8, 5.7, 5.7]}, {"step": "H2* → 2 H*, with no saddle by assumption", "times": "2", "note": "Many starts of H2* fell apart as they relaxed on the learned potential PET-MAD, so the simulation lets it split and rejoin with no saddle, beside any path that has one. DFT didn't test that.", "reaction_energy_eV": {"rev-vdW-DF2": -0.54, "r²SCAN+rVV10": -0.6, "optB88-vdW": -0.52, "RPBE": -0.48}}, {"step": "H* + O* → OH*", "times": "4", "values": "as above"}, {"step": "2 OH* → H2O* + O*", "times": "2", "rev-vdW-DF2": [0.6, 0.68, 6.3, 7.4, 8.1], "r²SCAN+rVV10": [0.72, 0.75, 5.6, 6.7, 7.6], "optB88-vdW": [0.62, 0.68, 6.3, 7.3, 8.1], "RPBE": [0.54, 0.8, 5.0, 6.3, 7.2], "bonds_at_the_saddle": "O–H 1.30 Å, H–O 1.16 Å", "log10_prefactor": 13.3}, {"step": "H2O* → H2O(g)", "times": "2", "values": "as above"}]}]}, "competing_reactions": {"fastest_steps_of_each_reactant_and_ligand": {"Rh(CH2CHCH2)(CO)2*": [{"step": "Rh(CH2CHCH2)(CO)2* → Rh(CO)2* + CH2CHCH2*", "rev-vdW-DF2": [-0.41, 0.04, 12.7, 12.8, 12.9], "r²SCAN+rVV10": [-0.42, 0.09, 12.2, 12.4, 12.5], "optB88-vdW": [-0.42, 0.0, 13.0, 13.1, 13.1], "RPBE": [-0.59, 0.0, 13.0, 13.1, 13.1], "log10_prefactor": 13.2}, {"step": "Rh(CH2CHCH2)(CO)2* → Rh(CH2CHCH2)(CO)* + CO*", "values": "as above"}, {"step": "Rh(CH2CHCH2)(CO)2* → Rh(CH2CHCH)(CO)2* + H*", "rev-vdW-DF2": [-0.11, 0.38, 9.6, 10.2, 10.6], "r²SCAN+rVV10": [-0.14, 0.4, 9.4, 10.0, 10.4], "optB88-vdW": [-0.1, 0.41, 9.3, 9.9, 10.4], "RPBE": [-0.05, 0.44, 9.0, 9.7, 10.2], "log10_prefactor": 13.5}, {"step": "Rh(CH2CHCH2)(CO)2* → Rh(CH2CHCH2)(CO)2(g)", "rev-vdW-DF2": [4.3, 4.3, -27.2, -19.3, -13.7], "r²SCAN+rVV10": [4.9, 4.9, -33.7, -24.6, -18.3], "optB88-vdW": [4.17, 4.17, -25.9, -18.2, -12.8], "RPBE": [2.3, 2.3, -5.9, -1.7, 1.2], "log10_prefactor": 18.5}], "O3*": [{"step": "O3* → O2* + O*", "note": "Its lowest proposed path had no saddle. Any further barrier is the height of a pose on that path over the lowest one.", "rev-vdW-DF2": [-2.81, 0.03, 11.3, 11.3, 11.4], "r²SCAN+rVV10": [-2.96, 0.0, 13.0, 13.1, 12.9], "optB88-vdW": [-2.83, 0.03, 11.2, 11.3, 11.3], "RPBE": [-2.73, 0.51, 6.2, 7.2, 7.8], "log10_prefactor": 11.6}, {"step": "O3* → O3(g)", "rev-vdW-DF2": [3.05, 3.05, -16.2, -10.7, -6.8], "r²SCAN+rVV10": [3.37, 3.37, -19.6, -13.5, -9.2], "optB88-vdW": [3.12, 3.12, -17.0, -11.4, -7.4], "RPBE": [2.37, 2.37, -9.0, -4.7, -1.8], "log10_prefactor": 16.1}], "H2*": [{"step": "H2* → 2 H*", "rev-vdW-DF2": [-0.54, 0.01, 13.0, 13.1, 13.1], "r²SCAN+rVV10": [-0.6, 0.0, 13.0, 13.1, 13.1], "optB88-vdW": [-0.52, 0.03, 13.0, 13.1, 13.1], "RPBE": [-0.48, 0.02, 13.0, 13.1, 13.1], "bonds_at_the_saddle": "H–H 1.06 Å", "log10_prefactor": 13.2}, {"step": "H2* → H2(g)", "values": "as above"}], "CH2CHCH2*": [{"step": "CH2CHCH2* → CH2CHCH* + H*", "values": "as above"}, {"step": "CH2CHCH2* + O* → CH2CHCH* + OH*", "rev-vdW-DF2": [0.15, 1.61, -3.2, -0.5, 1.4], "r²SCAN+rVV10": [0.03, 1.59, -3.0, -0.3, 1.6], "optB88-vdW": [0.23, 1.72, -4.3, -1.4, 0.6], "RPBE": [0.43, 2.06, -8.0, -4.4, -2.0], "bonds_at_the_saddle": "C–H 1.35 Å, H–O 1.27 Å", "log10_prefactor": 13.7}], "CO*": [{"step": "CO* → C* + O*", "rev-vdW-DF2": [0.45, 1.7, -5.8, -2.8, -0.6], "r²SCAN+rVV10": [0.34, 1.67, -5.5, -2.5, -0.4], "optB88-vdW": [0.59, 1.78, -6.7, -3.5, -1.2], "RPBE": [0.75, 2.07, -9.8, -6.0, -3.4], "bonds_at_the_saddle": "C–O 2.04 Å", "log10_prefactor": 12.2}, {"step": "CO* → CO(g)", "values": "as above"}]}, "the_precursor_alone": {"about": "One dose and purge of the precursor on the clean face at 400 °C, in rev-vdW-DF2's simulation.", "gases_given_off_less_taken_up_per_nm2": {"CO(g)": 16, "H2(g)": 11, "Rh(CH2CHCH2)(CO)2(g)": -8.1, "CH3CHCH2(g)": 2.6, "C2H2(g)": 0.73}, "left_on_each_nm2": {"C2*": 6.6, "C*": 1.5}, "one_of_its_routes": "Rh(CH2CHCH2)(CO)2(g) → Rh(s) + 5/6 CH3CHCH2(g) + 2 CO(g) + 1/4 C2*", "steps": [{"step": "Rh(CH2CHCH2)(CO)2(g) → Rh(CH2CHCH2)(CO)2*", "values": "as above"}, {"step": "Rh(CH2CHCH2)(CO)2* → Rh(CH2CHCH2)(CO)* + CO*", "values": "as above"}, {"step": "Rh(CH2CHCH2)(CO)* → Rh(CH2CHCH2)* + CO*", "values": "as above"}, {"step": "Rh(CH2CHCH2)* → Rh* + CH2CHCH2*", "values": "as above"}, {"step": "CH2CHCH2* → CH2CHCH* + H*", "times": "1/6", "values": "as above"}, {"step": "CH2CHCH* → CHCHCH* + H*", "times": "1/6", "values": "as above"}, {"step": "CHCHCH* → CHCHC* + H*", "times": "1/6", "values": "as above"}, {"step": "CHCHC* → CCHC* + H*", "times": "1/6", "values": "as above"}, {"step": "CCHC* → CHC* + C*", "times": "1/6", "values": "as above"}, {"step": "CHC* → C2* + H*", "times": "1/6", "rev-vdW-DF2": [0.39, 1.05, 3.4, 5.1, 6.4], "r²SCAN+rVV10": [0.32, 1.05, 3.4, 5.2, 6.4], "optB88-vdW": [0.44, 1.11, 2.7, 4.6, 5.9], "RPBE": [0.48, 1.13, 2.5, 4.5, 5.8], "bonds_at_the_saddle": "C–H 1.56 Å", "log10_prefactor": 14.4}, {"step": "CH2CHCH2* + H* → CH3CHCH2*", "times": "5/6", "rev-vdW-DF2": [0.47, 0.63, 5.9, 7.1, 7.9], "r²SCAN+rVV10": [0.54, 0.69, 5.3, 6.6, 7.5], "optB88-vdW": [0.43, 0.66, 5.6, 6.8, 7.7], "RPBE": [0.37, 0.6, 6.2, 7.4, 8.2], "bonds_at_the_saddle": "C–H 1.38 Å", "log10_prefactor": 12.6}, {"step": "CH3CHCH2* → CH3CHCH2(g)", "times": "5/6", "rev-vdW-DF2": [1.68, 1.68, -0.3, 2.7, 4.8], "r²SCAN+rVV10": [1.95, 1.95, -3.2, 0.3, 2.7], "optB88-vdW": [1.64, 1.64, 0.1, 3.0, 5.0], "RPBE": [0.77, 0.77, 9.4, 10.7, 11.6], "log10_prefactor": 17.4}, {"step": "CO* → CO(g)", "times": "2", "values": "as above"}, {"step": "2 C* → C2*", "times": "1/12", "rev-vdW-DF2": [0.57, 2.02, -8.1, -4.4, -1.8], "r²SCAN+rVV10": [0.72, 2.25, -10.6, -6.4, -3.5], "optB88-vdW": [0.42, 1.91, -7.0, -3.4, -1.0], "RPBE": [0.5, 1.9, -6.9, -3.4, -0.9], "bonds_at_the_saddle": "C–C 1.93 Å", "log10_prefactor": 13.3}, {"step": "Rh* → Rh(s)", "values": "as above"}]}, "by_thermodynamics": {"about": "Each reactant's most favourable overall reaction by itself or with the film, whatever its rate, among the calculated solids and this network's gases, by rev-vdW-DF2's free energy at 300 °C.", "Rh(CH2CHCH2)(CO)2": {"reaction": "Rh(CH2CHCH2)(CO)2(g) → Rh(s) + 11/4 C(s) + CO2(g) + 5/4 CH4(g)", "electronic energy, and free energy at 200, 300 and 400 °C with each gas at 1 bar, in eV": {"rev-vdW-DF2": [-2.98, -3.39, -3.47, -3.55], "r²SCAN+rVV10": [-3.1, -3.51, -3.59, -3.67], "optB88-vdW": [-2.92, -3.33, -3.41, -3.49], "RPBE": [-2.18, -2.58, -2.67, -2.74]}, "agreement": "The functionals agree on the sign at 300 °C, where they differ by up to 0.92 eV, or 28% of its mean size."}, "O3": {"reaction": "3/2 Rh(s) + O3(g) → 3/2 RhO2(s)", "electronic energy, and free energy at 200, 300 and 400 °C with each gas at 1 bar, in eV": {"rev-vdW-DF2": [-5.55, -4.43, -4.21, -3.99], "r²SCAN+rVV10": [-6.35, -5.22, -5.01, -4.79], "optB88-vdW": [-5.94, -4.82, -4.6, -4.38], "RPBE": [-4.22, -3.1, -2.88, -2.67]}, "agreement": "The functionals agree on the sign at 300 °C, where they differ by up to 2.13 eV, or 51% of its mean size."}, "H2": "none"}, "decomposition_in_the_gas": {"method": "Single points in Gaussian bases in our DFT code, on PBE0-D3(BJ) structures, for the single steps that a search with the learned potential OrbMol-v2 found likeliest. Saddles have transition-state theory's rates, and bonds that break without one a ceiling, from rejoining at every collision. The rates are for 10 Pa of the vapour in 100 Pa of N2, and are forward ones alone, so less is lost where the products rejoin. Surfaces, chains and routes of several steps aren't counted, and can be far faster. Against 5 measured rates of silanes' and aluminium alkyls' eliminations at high pressure, the rates were off by a mean factor of 18.1 in ωB97M-V, 19.8 in PBE0-D3(BJ) and 86.0 in r²SCAN-D4. As free-energy barriers, in ωB97M-V, 8 differences between them of over 0.2 eV (0.68 on average) were 29% off, and 100% had the right sign. So ωB97M-V missed our pass mark (tenfold, with differences under 50% off and 85% right in sign). No transition metal's rate was checked, nor the slowing at low pressure. These rates aren't in the simulation.", "Rh(CH2CHCH2)(CO)2": {"fastest_at_400_°C": "Rh(CH2CHCH2)(CO)2 → Rh(CH2CHCH2)(CO) + CO", "log10 of a ceiling on the calculated channels' forward rate per second at 200, 300 and 400 °C": {"ωB97M-V": [-1.3, 1.8, 3.7], "PBE0-D3(BJ)": [-3.8, 0.0, 2.5], "r²SCAN-D4": [-5.3, -1.3, 1.5], "ωB97M(2)": [-3.3, 0.4, 2.8], "CCSD(T)": [-2.2, 1.2, 3.3]}}, "O3": {"fastest_at_400_°C": "O3 → O2 + O", "log10 of a ceiling on the calculated channels' forward rate per second at 200, 300 and 400 °C": {"ωB97M-V": [0.5, 1.8, 2.7], "PBE0-D3(BJ)": [0.5, 1.8, 2.7], "r²SCAN-D4": [-1.4, 0.2, 1.4], "ωB97M(2)": [0.3, 1.6, 2.5], "CCSD(T)": [-1.6, 0.1, 1.3]}}, "H2": {"fastest_at_400_°C": "H2 → 2 H", "log10 of a ceiling on the calculated channels' forward rate per second at 200, 300 and 400 °C": {"ωB97M-V": [-39.8, -31.6, -25.8], "PBE0-D3(BJ)": [-38.0, -30.1, -24.5], "r²SCAN-D4": [-39.4, -31.3, -25.6], "ωB97M(2)": [-39.8, -31.6, -25.8], "CCSD(T)": [-40.2, -31.9, -26.1]}}}}, "simulated_growth": {"about": "Simulated every 25 °C. Growth is the metal's atoms a nm² in the last cycle, and counts from 0.15. It's unlimited, as in chemical vapour deposition, if it's over 30 or if a dose of the precursor by itself still deposits over a quarter as much after 200 to 1,900 s of it, on the shared steps, which lack any traps or routes that this cycle's add. That deposit may then still be changing, by tenfold or more. What one reactant deposits otherwise is named at about that share, and etching is a net loss of the metal. Such rates assume an endless supply of gas. Self-limited growth needn't be saturated, since the cycle may clear the residues that stop a reactant by itself. A window is where growth is self-limited, the metal's share of the deposit is within 9 at.% of the film's, the precursor doesn't go on depositing with its residues, and no foreign solid is named. One is named only if it's favoured at the end of every dose (in unlimited growth, of the precursor's), among the elements and the incomplete set of compounds, nearly all binary, that were calculated. The face also has to hold over one atom a nm² of each of its foreign elements, even if only in whole ligands, so a solid may be favoured within a window too. Of several, the one that gains most for each of its atoms is named, though another may be more stable. Where the cycles swing, and no solid passes that test in all of them, one that passes it in over half of them is named. Wherever growth passed those tests as self-limited, up to five cycles were also run with the precursor's dose 100 times as long, and likewise with that of any co-reactant with Al or Zn. The precursor's part of a deposit is its metal, and that co-reactant's is all the rest. Unless that part was then under 4.5 atoms a nm², or under 7.5 times the usual growth, whole runs followed with the dose 10 and 100 times as long, and one that swings gives its mean. A rise from one length to the next is steep if each usual dose's length adds over 0.15 atoms a nm², and over a quarter of the usual growth. Growth doesn't count as self-limited where that part passes 45 atoms a nm² (80 for the precursor on a metal, with a co-reactant of Si or B, or with one of Al or Zn where the precursor alone deposits under 0.15) with or after a steep rise, even if it then levels off. Where the hundredfold dose gave under 45, but over 13.5 and over 22.5 times the usual growth, a dose 1,000 times as long was run too, which counts only if its own rise is steep. All those runs start from the clean face, which a longer dose can poison sooner, so a rise can be missed. The amounts are given up to 400 °C, and not for the further runs. All four functionals put every checked deposition from a halide, a carbonyl or RuO4 too far uphill, by about half of its enthalpy's mean size, so a lack of growth, or etching, may be false even where they agree.", "doubt": "In the model all sites are alike, and each fragment and top has the best place that was found, so on this face every site can act as the step's edge, and the terraces have no paths of their own. As the precursor lands, a ligand already lets go of much of its hold on the metal, so its binding includes that, and its first barriers aren't those of the whole molecule. Whether a search finds such a form is partly chance, and can make similar precursors' binding differ by over 2 eV. The precursor's carbon has no sink in the model's main runs, so any that stays shuts the face, and limits the growth by assumption. A lack of deposition by the precursor alone, or a window's upper end, is therefore no sign that it's stable. In the other limit, if its carbon can also become graphite with no barrier, which may be too easy, the precursor alone first goes on depositing at 200 °C in rev-vdW-DF2. Only bare C atoms and chains become graphite, so any other fragments can jam the face, and delay that by over 100 K. RhO2 leaves as fast as its vapour pressure in the model allows at 375 to 650 °C in RPBE. That rate is an upper bound, and the pressure can be several powers of ten off, so any etching, onset or end of growth there is unsure. At 175 °C in optB88-vdW; 175 °C in RPBE the cycles don't settle, but swing, and their mean is given. Such swings need the model's uniform layer, and may not be real.", "rev-vdW-DF2": {"°C": [100, 150, 200, 250, 300, 350, 400], "Rh in a cycle": [1.1, 3.7, 5.0, 11, 15, 12, 8.1], "Rh from the precursor alone, with no sink for its carbon": [0.0062, 0, 0.0073, 0.011, 0.0099, 0.02, 0.071], "Rh from the precursor alone, if its residues can form solids, and its carbon graphite, with no barrier": [0.0062, 0.011, 4.7, 12, 86, 660, 3700], "where_the_layer_swings_from_cycle_to_cycle_so_that_the_last_ones'_mean_is_given": "75 °C", "C left in broken ligands by its first dose": [8.6, 8.7, 9.7, 12, 14, 14, 15]}, "r²SCAN+rVV10": {"°C": [100, 150, 200, 250, 300, 350, 400], "Rh in a cycle": [1.2, 4.0, 4.3, 7.3, 18, 17, 14], "Rh from the precursor alone, with no sink for its carbon": [0, 0.029, 0.027, 0.015, 0.01, 0.0099, 0.024], "Rh from the precursor alone, if its residues can form solids, and its carbon graphite, with no barrier": [0, 0.029, 0.22, 7.3, 53, 630, 4600], "where_the_layer_swings_from_cycle_to_cycle_so_that_the_last_ones'_mean_is_given": "75 °C", "C left in broken ligands by its first dose": [9.6, 8.5, 9.3, 10, 13, 14, 15]}, "optB88-vdW": {"outcomes": {"50 °C": "self-limited growth, with solid C favoured", "75 to 325 °C": "self-limited growth", "350 to 650 °C": "unlimited growth, with solid C favoured"}, "°C": [100, 150, 200, 250, 300, 350, 400], "Rh in a cycle": [1.4, 1.6, 5.3, 10, 15, 19, 33], "Rh from the precursor alone, with no sink for its carbon": [0.005, 0.027, 0.029, 0.038, 0.82, 5.9, 24], "Rh from the precursor alone, if its residues can form solids, and its carbon graphite, with no barrier": [0.005, 0.029, 0.039, 1.6, 22, 95, 550], "atoms a nm² in a cycle with longer doses of Rh(CH2CHCH2)(CO)2": {"325 °C": {"times as long": [1, 10, 100], "Rh": [16, 39, 250]}}, "where_the_layer_swings_from_cycle_to_cycle_so_that_the_last_ones'_mean_is_given": "175 °C", "C left in broken ligands by its first dose": [5.3, 7.0, 9.3, 12, 13, 14, 14]}, "RPBE": {"outcomes": {"50 to 400 °C": "self-limited growth", "425 to 650 °C": "etching"}, "°C": [100, 150, 200, 250, 300, 350, 400], "Rh in a cycle": [1.0, 8.1, 19, 18, 15, 9.9, 3.6], "Rh from the precursor alone, with no sink for its carbon": [0, 0.012, 0.011, 0, 0, 0.019, 0.069], "Rh from the precursor alone, if its residues can form solids, and its carbon graphite, with no barrier": [0, 0.035, 2.3, 35, 290, 2600, 14000], "atoms a nm² in a cycle with longer doses of Rh(CH2CHCH2)(CO)2": {"75 °C, where a longer dose's amounts are still changing": {"times as long": [1, 10, 100], "Rh": [0.41, 0.98, 5.2]}}, "still_changing_in_the_last_cycle": "50 to 75 °C", "where_the_layer_swings_from_cycle_to_cycle_so_that_the_last_ones'_mean_is_given": "175 °C", "C left in broken ligands by its first dose": [3.9, 6.0, 11, 11, 11, 11, 10]}, "rev-vdW-DF2, if every adsorbate crowds every other": {"50 to 200 °C": "no growth of Rh, with solid RhO2 favoured", "225 °C": "self-limited growth, with solid C favoured", "250 to 300 °C": "self-limited growth", "325 °C": "growth; the deposit rises steeply with a longer dose of Rh(CH2CHCH2)(CO)2, to several layers", "350 to 650 °C": "unlimited growth, with solid C favoured"}}, "one_simulated_cycle": {"about": "Cycle 3 of rev-vdW-DF2's simulation at 225 °C, on each nm². Only the largest amounts are given.", "doses": [{"dose": "Rh(CH2CHCH2)(CO)2", "gases_given_off_less_taken_up": {"CO(g)": 12, "Rh(CH2CHCH2)(CO)2(g)": -5.9, "H2(g)": 5.8, "CH3CHCH2(g)": 2.5}, "left_after_its_purge": {"CCHC*": 2.1, "C*": 1.1, "C2*": 0.78, "CHC*": 0.29, "CHCHC*": 0.2, "CO*": 0.064}}, {"dose": "O3", "gases_given_off_less_taken_up": {"O2(g)": 40000, "O3(g)": -27000, "CO2(g)": 10, "H2O(g)": 1.4}, "left_after_its_purge": {"O*": 7.7, "RhO2*": 2.0}}, {"dose": "H2", "gases_given_off_less_taken_up": {"H2(g)": -12, "H2O(g)": 12}, "left_after_its_purge": {}}]}, "simulated_window_up_to_400_°C": {"rev-vdW-DF2": "50 to 400 °C", "r²SCAN+rVV10": "50 to 400 °C", "optB88-vdW": "75 to 325 °C", "RPBE": "50 to 400 °C", "agreement": "All have one, and share 75 to 325 °C.", "rev-vdW-DF2, if every adsorbate crowds every other": "250 to 300 °C", "what the precursor's own deposition leaves of each window if its carbon can also become graphite with no barrier": {"rev-vdW-DF2": "50 to 175 °C", "r²SCAN+rVV10": "50 to 200 °C", "optB88-vdW": "75 to 250 °C", "RPBE": "50 to 200 °C"}, "caveat": "Within rev-vdW-DF2's window, a long dose of the precursor by itself favours solid C. It might go on decomposing on that solid, which the model can't show, so a real window may end far lower.", "solids_within_a_cycle": "At 225 °C rev-vdW-DF2 favours solid C after Rh(CH2CHCH2)(CO)2, by 1.05 eV an atom; and RhO2 after O3, by 1.13 eV an atom. The model keeps such atoms on top, for another dose to remove, so a real film may be less pure, or that solid.", "self-limited growth, without the window's other conditions": {"rev-vdW-DF2": "50 to 400 °C", "r²SCAN+rVV10": "50 to 400 °C", "optB88-vdW": "50 to 325 °C", "RPBE": "50 to 400 °C"}}}